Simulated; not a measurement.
{"conductor": "Au (fcc)", "boundary": "Σ17 (223)[1-10] symmetric tilt boundary", "disorientation_deg": 61.9, "series": ["The resistance of grain boundaries in Au (fcc): symmetric tilt about [1-10]", "The resistance of the Σ17 (223)[1-10] symmetric tilt boundary in cubic conductors"], "method": "Landauer transmission at zero bias between two semi-infinite perfect crystals, from plane-wave PAW DFT in our DFT code, in r²SCAN, PBEsol, LAK (the meta-GGA of Lebeda, Aschebrock and Kümmel) and PBEsol+SOC (with spin–orbit coupling), all on one structure. The junction's potential comes from a slab of 108 atoms, with about 15 Å or more of each crystal, k-points that span 38 Å or more, a Gaussian smearing of 0.1 eV and no search for lower electronic states. Each crystal's potential comes from a bulk run of its own. The plane waves fade out smoothly around 420 eV in r²SCAN, 330 eV in PBEsol, 570 eV in LAK and 330 eV in PBEsol+SOC. The conductance per area, G, is averaged over the electrons' energies at 300 K, with the atoms at rest, and is summed over 728 inequivalent k-points in r²SCAN, which the program refined. With G₁ and G₂ the perfect crystals' ballistic conductances, the specific resistance is 1/G − (1/G₁ + 1/G₂)/2, a formula that takes the arriving electrons' directions to be randomised. 1 fΩ m² is 10⁻¹⁵ Ω m². In r²SCAN, PBEsol, LAK and PBEsol+SOC we left out the program's second self-consistent run, at 300 K and on refined k-points.", "structure_found_by": "The clean boundary is flat, ordered and at 0 K. 3,578 trials on interatomic potentials, ranked by the learned potential PET-MAD, proposed its forms. r²SCAN relaxed the best in a periodic bicrystal, whose boundaries are about 12 Å apart, and this is the lowest that ended soundly, or the simplest that ties with it. It was then set between two perfect crystals at r²SCAN's lattice, which were held at the offset of that bicrystal's grains, and r²SCAN relaxed the 24 Å between them again, in a slab with about 7 Å or more of each.", "tests": "On 15 ordered grain boundaries in 11 conductors, 25 Å of each crystal in the slab changed the resistance by at most 0.5%. Relaxing a region about 10 Å thicker around each of those boundaries changed its resistance by at most 2%. As a second code, SIESTA with TBtrans repeated 200 of our smaller ordered boundaries in PBEsol, on the same structures and by the same formula. Of those, 95 had a guest, and 183 were drawn at random. It gave no result on 2 more. Our DFT code's whole resistance differed from SIESTA's by a median 1.3%, and by at most 20%.", "lab_check": "This method missed its lab check. As a share of what measured polycrystals show for each boundary crossed, which is itself uncertain by up to twofold, the median resistance of clean coincidence boundaries was about 90% in Al, 20% in Cu and 20% in Ni. Against less certain measurements it was about 50% in Au and 80% in Mo. Aluminium's coherent twin resisted 9 times as much as in its one measurement, in each of two programs. Earlier studies by this method missed too, as real boundaries in bulk metals resisted more than the calculated ones.", "results": {"r²SCAN": {"specific_resistance_fOhm_m2": 0.203, "conductance_per_fOhm_m2": 0.7261, "perfect_crystal's_ballistic_conductance_per_fOhm_m2": 0.852, "percent_of_channels_reflected": 14.8, "program's_estimate_of_the_k_sum's_error_in_the_conductance_percent": 0.3}, "PBEsol": {"specific_resistance_fOhm_m2": 0.219, "conductance_per_fOhm_m2": 0.7168, "perfect_crystal's_ballistic_conductance_per_fOhm_m2": 0.85, "percent_of_channels_reflected": 15.7, "program's_estimate_of_the_k_sum's_error_in_the_conductance_percent": 0.4}, "LAK": {"specific_resistance_fOhm_m2": 0.188, "conductance_per_fOhm_m2": 0.7362, "perfect_crystal's_ballistic_conductance_per_fOhm_m2": 0.855, "percent_of_channels_reflected": 13.8, "program's_estimate_of_the_k_sum's_error_in_the_conductance_percent": 0.3}, "PBEsol+SOC": {"specific_resistance_fOhm_m2": 0.245, "conductance_per_fOhm_m2": 0.703, "perfect_crystal's_ballistic_conductance_per_fOhm_m2": 0.849, "percent_of_channels_reflected": 17.2, "program's_estimate_of_the_k_sum's_error_in_the_conductance_percent": 0.5}}, "range_across_methods_as_percent_of_their_mean": 26.7, "resistivity_that_one_such_boundary_across_a_line_every_10_nm_would_add_uOhm_cm": {"r²SCAN": 2.03, "PBEsol": 2.19, "LAK": 1.88, "PBEsol+SOC": 2.45}, "copper_calculated_likewise": {"boundary": "Σ17 (223)[1-10] symmetric tilt boundary", "specific_resistance_fOhm_m2": {"r²SCAN": 0.138, "PBEsol": 0.138, "LAK": 0.142}, "this_boundary's_over_that": {"r²SCAN": 1.5, "PBEsol": 1.6, "LAK": 1.3}}, "the_boundary": {"about": "In r²SCAN, for the clean boundary in the periodic bicrystal. A bond joins atoms within 3.52 Å. An atom is disturbed if its neighbours lie, as a root mean square, over a tenth of the shortest bond from their places in either grain.", "lattice_constants_A": [4.124, 4.124, 4.124], "energy_J_m2": 0.279, "excess_volume_A3_per_A2": 0.22, "repeat's_area_A2": 35.1, "the_boundary's_plane_is": "a glide plane", "disturbed_atoms_per_nm2": 28.5, "net_bonds_missing_per_nm2": 11.4, "shortest_distances_A": {"bicrystal": {"Au–Au": 2.79}, "bulk": {"Au–Au": 2.92}}}, "its_electrons": {"method": "r²SCAN", "percent_reflected_at_0.15_eV_below_the_Fermi_level_at_it_and_0.15_eV_above": [14, 15, 15], "least_and_most_Bader_charge_e": {"between_the_crystals": {"Au": [-0.01, 0.01]}, "in_the_lower_crystal": {"Au": 0.0}}}, "structure": {"repeat_in_the_plane_A": [[2.9164, 0.0, 0.0], [0.0, 12.0248, 0.0]], "lower_crystal": {"fills_the_heights_below_A": 0.11, "vectors_A": [[-2.9164, 0.0, 0.0], [0.0, -12.0248, 0.0], [1.4582, -2.4757, 0.5002]], "atoms_A": [["Au", 1.458, 10.256, 5.862]]}, "atoms_between_A": [["Au", 0.0, 1.405, 0.355], ["Au", 1.458, 10.95, 0.855], ["Au", 0.0, 8.474, 1.362], ["Au", 1.458, 6.002, 1.852], ["Au", 0.0, 3.509, 2.347], ["Au", 1.458, 1.026, 2.856], ["Au", 0.0, 10.574, 3.36], ["Au", 1.458, 8.107, 3.882], ["Au", 0.0, 5.636, 4.328], ["Au", 1.458, 3.141, 4.837], ["Au", 0.0, 0.656, 5.357], ["Au", 1.458, 10.215, 5.865], ["Au", 0.0, 7.741, 6.41], ["Au", 1.458, 5.282, 6.786], ["Au", 0.0, 2.754, 7.326], ["Au", 1.458, 0.319, 7.884], ["Au", 0.0, 9.86, 8.343], ["Au", 1.458, 7.38, 8.997], ["Au", 0.0, 4.924, 9.191], ["Au", 1.458, 2.482, 9.919], ["Au", 0.0, 0.069, 10.392], ["Au", 1.458, 9.566, 10.804], ["Au", 1.458, 4.778, 11.561], ["Au", 0.0, 7.331, 11.789], ["Au", 1.458, 1.318, 12.659], ["Au", 0.0, 10.791, 12.887], ["Au", 0.0, 3.553, 13.645], ["Au", 1.458, 6.082, 14.057], ["Au", 0.0, 8.494, 14.529], ["Au", 1.458, 10.937, 15.258], ["Au", 0.0, 1.368, 15.452], ["Au", 1.458, 3.847, 16.105], ["Au", 0.0, 6.331, 16.564], ["Au", 1.458, 8.766, 17.122], ["Au", 0.0, 11.295, 17.662], ["Au", 1.458, 1.729, 18.039], ["Au", 0.0, 4.203, 18.583], ["Au", 1.458, 6.668, 19.091], ["Au", 0.0, 9.153, 19.611], ["Au", 1.458, 11.648, 20.12], ["Au", 0.0, 2.094, 20.566], ["Au", 1.458, 4.562, 21.088], ["Au", 0.0, 7.039, 21.593], ["Au", 1.458, 9.522, 22.101], ["Au", 0.0, -0.01, 22.597], ["Au", 1.458, 2.461, 23.086], ["Au", 0.0, 4.937, 23.594], ["Au", 1.458, 7.417, 24.094]], "upper_crystal": {"fills_the_heights_above_A": 24.338, "vectors_A": [[2.9164, 0.0, 0.0], [0.0, 12.0248, 0.0], [-1.4582, 2.4757, 0.5002]], "atoms_A": [["Au", 1.458, 1.768, 18.086]]}}, "run_times": ["r²SCAN relaxation between two leads, in our DFT code (76 atoms): 109 s on 32 vCPUs (Intel Xeon).", "r²SCAN transmission in our DFT code (108 atoms): 1,194 s on 32 vCPUs (AMD EPYC 9755).", "PBEsol transmission in our DFT code (108 atoms): 1,068 s on 32 vCPUs (Intel Xeon).", "LAK transmission in our DFT code (108 atoms): 884 s on 32 vCPUs (AMD EPYC).", "PBEsol+SOC transmission in our DFT code (108 atoms): 219 s on one H100."]}